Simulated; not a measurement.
{"formula": "RbAlSiO4", "space_group": "P6_3", "property": "electric field gradients and quadrupole couplings", "method": {"name": "r²SCAN", "program": "dft", "known_error": "In our tests on 74 crystals, 83 quadrupole couplings of various elements lay typically 10% from the measured ones, and within 25% four times in five, though small ones can be far off."}, "notes": ["The gradients are for atoms at rest. Vzz is the tensor's principal value of largest size. A coupling is the size of eQVzz/h, for the isotope's tabulated quadrupole moment Q (Stone, IAEA, INDC(NDS)-0833, 2021). A site's number counts its element's sites in the structure's order.", "The remaining notes are on the crystal's structure and ground state.", "The gap in r²SCAN is typically 20 to 30% too narrow, by our tests."], "structure": {"cell": {"a": 5.266, "c": 8.813}, "sites": [["Rb", "2a", 0, 0, 0], ["Al", "2b", "1/3", "2/3", 0.1913], ["Si", "2b", "1/3", "2/3", 0.8098], ["O", "2b", "1/3", "2/3", 0.9937], ["O", "6c", 0.0141, 0.6021, 0.7515]], "relaxed_in": "r²SCAN", "starting_structure": "a calculated one from the Open Quantum Materials Database"}, "values": {"sites": {"Rb": {"Vzz_1e21_V_per_m2": -1.02, "asymmetry": 0.0, "isotope": "87Rb", "quadrupole_coupling_size_MHz": 3.29, "highest_NQR_line_MHz": 1.65}, "Al": {"Vzz_1e21_V_per_m2": 0.39, "asymmetry": 0.0, "Vzz_axis": "along c (towards a neighbouring O)", "isotope": "27Al", "quadrupole_coupling_size_MHz": 1.38, "highest_NQR_line_MHz": 0.414}, "Si": {"Vzz_1e21_V_per_m2": 0.35, "asymmetry": 0.0}, "O1": {"Vzz_1e21_V_per_m2": 6.99, "asymmetry": 0.0, "isotope": "17O", "quadrupole_coupling_size_MHz": 4.33, "highest_NQR_line_MHz": 1.3}, "O2": {"Vzz_1e21_V_per_m2": 6.39, "asymmetry": 0.21, "isotope": "17O", "quadrupole_coupling_size_MHz": 3.96, "highest_NQR_line_MHz": 1.18}}}, "ground_state": {"method": "r²SCAN", "program": "dft", "energy_above_hull_meV_per_atom": 0, "magnetic_order": "none"}, "notes_on_the_results": {"notes": ["By Löwdin's projections, Al's p orbital along the axis of Vzz holds 0.41 electrons, and the two across it 0.41 each on average. These counts move charge from anions to cations, so they compare only between sites with like neighbours, and to about 0.03 electron. In our tests an imbalance of under 0.2 electron followed the gradient poorly."]}, "run_times": {"this_property": ["r²SCAN single point with electric field gradients (14 atoms, 245 k-points): 19 s on 4 vCPUs (Intel Xeon).", "r²SCAN single point (14 atoms, 245 k-points): 19 s on 4 vCPUs (Intel Xeon).", "Together these used 2.5 vCPU-minutes."]}}